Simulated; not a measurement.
{"formula": "VPd9Au2", "space_group": "P4/mmm", "property": "magnetocrystalline anisotropy and orbital moments", "method": {"name": "r²SCAN with spin–orbit coupling, in the projected form, by second variation, summed by tetrahedra", "program": "dft", "known_error": "On 20 ferromagnetic metals in our tests, given their measured structures and orders, it had the measured easy direction for 16 and the anisotropy constant within a factor of two for 10, but another order can reverse its sign. r²SCAN has no unique form for spins that can tilt. On 60 random magnets with small cells, in the DFT code but with smearing, older PAW data and coarser k-meshes, the spin–orbit part in its multicollinear form, which we trust less, differed from the projected form's by a median of 21%, and had the other sign for 6. In the projected form, second variation came within 10% of self-consistent runs for 56 of the 58 of those that had both."}, "notes": ["In the calculated order, spins are opposed in all of the V–V pairs at 3.93 Å and in none at 5.55 Å. The real crystal's pattern can be another.", "The anisotropy is for 0 K, and includes the dipolar energy. We haven't tested the orbital moments against measurements.", "The remaining notes are on the crystal's structure and ground state.", "r²SCAN can give a metal moments that are too large, or that the real one lacks, and can choose the wrong order."], "caution": "Some of these results are doubtful; see the notes after them.", "values": {"anisotropy_constant_MJ_per_m3": 0.096, "anisotropy_energy_meV_per_magnetic_atom": 0.11, "easy_axis": "c", "direction_is_clear_of_the_k_point_error": true, "orbital_moments_μB": {"spins along c": {"V": 0.0, "Au": 0.006}, "spins along a": {"V": 0.009, "Au": 0.006}}}, "structure": {"cell": {"a": 3.926, "c": 11.829}, "sites": [["V", "1a", 0, 0, 0], ["Pd", "1c", 0.5, 0.5, 0], ["Pd", "2e", 0, 0.5, 0.5], ["Pd", "2h", 0.5, 0.5, 0.3273], ["Pd", "4i", 0, 0.5, 0.1568], ["Au", "2g", 0, 0, 0.3309]], "relaxed_in": "r²SCAN", "starting_structure": "a calculated one from the Alexandria database"}, "ground_state": {"method": "r²SCAN", "program": "dft", "energy_above_hull_meV_per_atom": 14, "magnetic_order": "antiferromagnetic"}, "notes_on_the_results": {"notes": ["Spin–orbit coupling is added to the collinear state by second variation. In r²SCAN the spin moments within atomic spheres are V ±1.52 μB.", "The easy axis is c. Spins at right angles to it, along a, cost 0.109 meV per magnetic atom more, so K = 0.096 MJ/m³, to within about 0.047 from the k-points and how they are summed.", "In meV per magnetic atom, the energy along a less that along c is made of +0.010 from spin–orbit coupling in second variation with smearing, +0.094 from removing the smearing and +0.005 from the dipolar fields between the atoms (without a sample's shape). Half the change in each element's spin–orbit energy is V +0.067, Pd −0.064, Au −0.011. That splits what two elements cause together equally between them, and would add up to the first part if second order were exact. Here the shares add up to −0.008, which is far from it, so they are at best a rough guide to which element causes the anisotropy.", "Orbital moments are means over a site's atoms, projected on orthogonalised (Löwdin) atomic orbitals, in second variation, and positive where parallel to the atom's spin.", "The elements' parts nearly cancel, so second variation may be far off a self-consistent result.", "The dipolar part is summed over the spin density of the run without spin–orbit coupling. It leaves out each atom's field on itself, taking an atom to be all the points that lie nearest to it.", "In its projected form, r²SCAN sees the spin density only along the direction that is being tested, so a tilt of the spins away from that direction has no exchange field.", "The moments in this calculation differ from the ground state's by up to 0.10 μB, so it may be in another electronic state, with another anisotropy.", "By the DFT code's own check, second variation's spin–orbit part may be off even in sign, through terms of higher order in the coupling or too coarse a k-mesh.", "The finest k-mesh has 1,024 points. The directions' energies are summed on it by tetrahedra, which have no smearing but converge more slowly with the k-mesh. The density, the spin and orbital moments and the elements' shares have a Gaussian smearing of 0.1 eV. The PAW data and the cutoff, of 462 eV, are the defaults of the DFT code."]}, "run_times": {"this_property": ["r²SCAN single point (24 atoms, 128 k-points, spin-polarised): 6.2 min on 8 vCPUs (Intel Xeon).", "NumPy and SciPy, dipolar sum over the spin density: 22 s on 8 vCPUs (Intel Xeon).", "r²SCAN single point with force-theorem magnetic anisotropy, continued from the converged state, 2 runs (24 atoms, 128 k-points, spin-polarised): 4.1 min and 11 min (1,024-point k-mesh for the non-self-consistent bands) on 8 vCPUs (Intel Xeon).", "Together these used 2.9 vCPU-hours."]}}